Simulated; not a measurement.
{"formula": "La12Co6Pd", "space_group": "Im-3", "property": "relaxed structure and formation energy", "method": {"name": "r²SCAN", "program": "dft", "known_error": "On magnetic metals in our tests, it missed measured formation enthalpies by 0.08 eV per atom and volumes by 2% on average. Its competing phases and elements may have used any of our builds. Put on one zero, their energies agreed within 0.13 meV per atom in nine of ten, but about one magnetic run in fifty ended in another state."}, "notes": ["A learned potential took the relaxation's first steps, and DFT finished it. No distortion of lower symmetry was looked for, except any that an order of spins or orbitals brings, so the crystal may be unstable against one.", "The hull is built from a list of measured and predicted phases of these elements, in the same method. Most of those were relaxed by a learned potential and then loosely by DFT, which in a few left the potential's cell as it was.", "In our tests the cohesive energies of 22 transition metals missed by 0.4 eV per atom on average, and a compound carries its elements' errors in proportion.", "The states at the Fermi level are averaged over about 0.1 eV.", "Our list of phases has no other structure of this formula, so none was compared.", "r²SCAN puts the magnetic metals Cr, Fe and Co too low in energy beside many of their compounds, so one that has been made can seem unstable, most of all where that element is among its competing phases. In our tests, the formation energies of CoSb, Co₂P, Zr₂Co, HfCo₂, FeGe, FeSi and Cr₃Si lay about 0.1 to 0.2 eV per atom above measured ones, but those of Pt's alloys with Cr or Fe (CrPt₃, FePt, FePt₃ and Fe₃Pt) lay about as far below.", "r²SCAN can give a metal moments that are too large, or that the real one lacks, and can choose the wrong order."], "caution": "Some of these results are doubtful; see the notes after them.", "values": {"formation_energy_eV_per_atom": -0.045, "energy_above_hull_meV_per_atom": 100, "cohesive_energy_eV_per_atom": 4.24, "band_gap_eV": 0.0, "states_at_fermi_level_per_eV_per_atom": 0.9, "unenhanced_sommerfeld_coefficient_mJ_per_K2_per_mol_of_atoms": 2.12, "density_g_per_cm3": 6.88, "volume_Å3_per_atom": 27.0, "magnetic_order": "ferrimagnetic", "kind_of_order_is_decided_in_this_method": false, "net_moment_μB_per_formula_unit": 0.74, "dimensions_of_bonding": 3, "is_polar": false, "nearest_neighbours_Å": {"Co–Co": 2.27, "La–Co": 2.78, "La–Pd": 3.64}, "neighbours": {"La": "3 Co (1 at 2.78 and 2 at 2.97 Å), 1 Pd at 3.64 Å and 10 La at 3.68 to 3.91 Å [1 more Co at 3.68 Å]", "Co": "1 Co at 2.27 Å and 6 La (2 at 2.78 and 4 at 2.97 Å)", "Pd": "12 La at 3.64 Å [icosahedron]"}, "lowest_mixture_of_other_formulas": [{"formula": "LaCo", "space_group": "P6_3/mmc", "share_of_atoms": 0.503, "formation_energy_eV_per_atom": -0.07, "structure_is_from": "our own calculations"}, {"formula": "La4Co", "space_group": "I4_1/amd", "share_of_atoms": 0.322, "formation_energy_eV_per_atom": -0.05, "structure_is_from": "Alexandria"}, {"formula": "La7Pd3", "space_group": "P6_3mc", "share_of_atoms": 0.175, "formation_energy_eV_per_atom": -0.534, "structure_is_from": "the Materials Project"}], "energy_above_that_mixture_meV_per_atom": 100}, "structure": {"cell": {"a": 10.086}, "sites": [["La", "24g", 0, 0.1909, 0.3061], ["Co", "12e", 0.1125, 0, 0.5], ["Pd", "2a", 0, 0, 0]], "relaxed_in": "r²SCAN", "before_relaxation": {"source": "a calculated one from the Alexandria database", "space_group": "Im-3", "cell": {"a": 10.04}, "sites": [["La", "24g", 0, 0.1864, 0.3094], ["Co", "12e", 0.1261, 0, 0.5], ["Pd", "2a", 0, 0, 0]]}}, "notes_on_the_results": {"notes": ["The formation energy is relative to double hcp La, ferromagnetic fcc Co (lower in r²SCAN than its usual form) and fcc Pd (ferromagnetic in r²SCAN, unlike the real metal; the moments lower that metal by about 10 meV per Pd atom).", "The magnetic order is undecided, since the lowest states are too close to rank with confidence.", "A non-collinear magnetic order, of which none was calculated, is likely to be lower.", "In its magnetic order, a distortion strains the crystal by up to 0.3% and shifts atoms by up to 0.02 Å, which is averaged out in the structure that is given."]}, "run_times": {"relaxation_and_ground_state": ["The learned potential PET-OMat, first guess at the structure, which DFT may not use (19 atoms): 15 s on 4 vCPUs (Intel Xeon).", "r²SCAN single point, 2 runs (19 atoms): 25 s (5×5×5 k-mesh, light settings) and 37 s (3×3×3 k-mesh, spin-polarised) on 4 vCPUs (Intel Xeon).", "r²SCAN single point, 12 runs (spin-polarised): from 16 s (19 atoms, 5×5×5 k-mesh, light settings) to 3.5 min (38 atoms, 108 k-points) on 16 vCPUs (Intel Xeon), summing to 14 min.", "r²SCAN relaxation, 3 runs (spin-polarised, 5 steps): from 49 s (19 atoms, 5×5×5 k-mesh) to 3.2 min (38 atoms, 108 k-points) on 16 vCPUs (Intel Xeon), summing to 6.7 min.", "r²SCAN single point, 3 runs (spin-polarised, light settings): from 4.6 min to 7.5 min (both of those: 19 atoms, 5×5×5 k-mesh) on 16 vCPUs (Intel Xeon), summing to 19 min.", "r²SCAN single point with band energies (19 atoms, 6×6×6 k-mesh, bands at 107 k-points, spin-polarised): 2.9 min on 16 vCPUs (Intel Xeon).", "Together these used 12 vCPU-hours."]}}